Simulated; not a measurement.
{"formula": "Co6NiPt5", "space_group": "Immm", "property": "relaxed structure and formation energy", "method": {"name": "r²SCAN", "program": "dft", "known_error": "On magnetic metals in our tests, it missed measured formation enthalpies by 0.08 eV per atom and volumes by 2% on average. Its competing phases and elements may have used any of our builds. Put on one zero, their energies agreed within 0.13 meV per atom in nine of ten, but about one magnetic run in fifty ended in another state."}, "notes": ["A learned potential took the relaxation's first steps, and DFT finished it. No distortion of lower symmetry was looked for, except any that an order of spins or orbitals brings, so the crystal may be unstable against one.", "The values with spin–orbit coupling rest on a further run, with no atom moved and the spins started along c. All the others leave it out.", "The hull is built from a list of measured and predicted phases of these elements, in the same method. Most of those were relaxed by a learned potential and then loosely by DFT, which in a few left the potential's cell as it was.", "In our tests the cohesive energies of 22 transition metals missed by 0.4 eV per atom on average, and a compound carries its elements' errors in proportion.", "The states at the Fermi level are averaged over about 0.1 eV.", "A label such as Co1 counts that element's sites, in the structure's order.", "The formation energy is relative to ferromagnetic fcc Co (lower in r²SCAN than its usual form), ferromagnetic fcc Ni and fcc Pt.", "Our list of phases has no other structure of this formula, so none was compared.", "r²SCAN puts the magnetic metals Cr, Fe and Co too low in energy beside many of their compounds, so one that has been made can seem unstable, most of all where that element is among its competing phases. In our tests, the formation energies of CoSb, Co₂P, Zr₂Co, HfCo₂, FeGe, FeSi and Cr₃Si lay about 0.1 to 0.2 eV per atom above measured ones, but those of Pt's alloys with Cr or Fe (CrPt₃, FePt, FePt₃ and Fe₃Pt) lay about as far below.", "r²SCAN can give a metal moments that are too large, or that the real one lacks, and can choose the wrong order."], "values": {"formation_energy_eV_per_atom": -0.113, "energy_above_hull_meV_per_atom": 19, "cohesive_energy_eV_per_atom": 5.23, "band_gap_eV": 0.0, "states_at_fermi_level_per_eV_per_atom": 0.65, "unenhanced_sommerfeld_coefficient_mJ_per_K2_per_mol_of_atoms": 1.53, "density_g_per_cm3": 14.83, "volume_Å3_per_atom": 12.95, "magnetic_order": "ferromagnetic", "kind_of_order_is_decided_in_this_method": true, "net_moment_μB_per_formula_unit": 14.9, "formation_energy_with_spin_orbit_eV_per_atom": -0.105, "band_gap_with_spin_orbit_eV": 0.0, "states_at_fermi_level_with_spin_orbit_per_eV_per_atom": 0.69, "dimensions_of_bonding": 3, "is_polar": false, "nearest_neighbours_Å": {"Co–Pt": 2.56, "Ni–Pt": 2.57, "Co–Ni": 2.6}, "neighbours": {"Co1": "6 Pt (2 at 2.56, 2 at 2.65 and 2 at 2.68 Å), 4 Co at 2.60 Å and 2 Ni at 2.62 Å [cuboctahedron]", "Co2": "1 Ni at 2.60 Å, 4 Co (2 at 2.60 and 2 at 2.69 Å) and 7 Pt at 2.62 to 2.75 Å [cuboctahedron]", "Ni": "4 Pt at 2.57 Å and 8 Co (4 at 2.60 and 4 at 2.62 Å) [cuboctahedron]", "Pt1": "8 Co (4 at 2.62 and 4 at 2.65 Å) and 4 Pt at 2.66 Å [cuboctahedron]", "Pt2": "8 Co (2 at 2.56, 4 at 2.62 and 2 at 2.75 Å), 2 Ni at 2.57 Å and 2 Pt at 2.68 Å [cuboctahedron]", "Pt3": "8 Co (2 at 2.63, 4 at 2.65 and 2 at 2.68 Å) and 4 Pt (2 at 2.66 and 2 at 2.68 Å) [cuboctahedron]"}, "shortest_distances_of_other_pairs_Å": {"Ni–Ni": 3.71}, "lowest_mixture_of_other_formulas": [{"formula": "Co3NiPt4", "space_group": "I4/mmm", "share_of_atoms": 0.667, "formation_energy_eV_per_atom": -0.14, "structure_is_from": "Alexandria"}, {"formula": "Co3Pt", "space_group": "P6_3/mmc", "share_of_atoms": 0.333, "formation_energy_eV_per_atom": -0.117, "structure_is_from": "the Materials Project"}], "energy_above_that_mixture_meV_per_atom": 19}, "structure": {"cell": {"a": 3.714, "b": 7.465, "c": 11.208}, "sites": [["Co", "4g", 0, 0.247, 0], ["Co", "8l", 0, 0.2522, 0.3371], ["Ni", "2b", 0, 0.5, 0.5], ["Pt", "2c", 0.5, 0.5, 0], ["Pt", "4i", 0, 0, 0.1582], ["Pt", "4j", 0.5, 0, 0.3304]], "relaxed_in": "r²SCAN", "before_relaxation": {"source": "a calculated one from the Alexandria database", "space_group": "Immm", "cell": {"a": 3.759, "b": 7.459, "c": 11.269}, "sites": [["Co", "4g", 0, 0.2471, 0], ["Co", "8l", 0, 0.2522, 0.3357], ["Ni", "2b", 0, 0.5, 0.5], ["Pt", "2c", 0.5, 0.5, 0], ["Pt", "4i", 0, 0, 0.1587], ["Pt", "4j", 0.5, 0, 0.3306]]}}, "run_times": {"relaxation_and_ground_state": ["The learned potential PET-OMat, first guess at the structure, which DFT may not use (12 atoms): 7 s on 4 vCPUs (AMD EPYC).", "r²SCAN single point, 2 runs (12 atoms): 11 s (72 k-points, spin-polarised) and 12 s (288 k-points, light settings) on 4 vCPUs (AMD EPYC).", "r²SCAN single point, 21 runs (spin-polarised): from 12 s (12 atoms, 288 k-points, light settings) to 81 s (24 atoms, 216 k-points, light settings) on 16 vCPUs, summing to 14 min.", "r²SCAN relaxation, 5 runs (spin-polarised): from 21 s (12 atoms, 288 k-points, 5 steps) to 1.8 min (24 atoms, 120 k-points, 7 steps) on 16 vCPUs (AMD EPYC), summing to 5.8 min.", "r²SCAN single point with band energies (12 atoms, 675 k-points, bands at 233 k-points, spin-polarised): 43 s on 16 vCPUs (AMD EPYC).", "r²SCAN single point with density of states (12 atoms, 135 k-points, 1,080-point k-mesh for the density of states, spin-polarised): 21 s on 16 vCPUs (AMD EPYC).", "r²SCAN+SOC single point with density of states (12 atoms, 135 k-points, 1,080-point k-mesh for the density of states): 78 s on 16 vCPUs (AMD EPYC).", "Together these used 5.8 vCPU-hours."]}}